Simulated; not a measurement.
{"formula": "Ti2Nb5Mo4", "space_group": "C2/m", "property": "Bader charges", "method": {"name": "r²SCAN, with Bader's analysis of the density", "program": "our DFT code", "known_error": "In our tests on over 100 crystals, our DFT code's and VASP's mean charges of an element differed by 0.01 e in the median, and by about 0.3 e at most, in perchlorates, where our DFT code's match a calculation with all the electrons."}, "notes": ["Sites are numbered by element in the order of the structure's list, and are given only where an element's atoms differ by 0.05 e or more.", "A Bader charge is not an oxidation state: in a salt it's usually smaller, and in an alloy it also counts how the atoms share the space.", "Our own script averages the atoms' charges, and gives any maximum of the density on a bond between two like atoms of a non-metal or metalloid to those atoms.", "Electrons between the atoms, as in an electride, count as an atom's unless the density has a maximum there."], "structure": {"cell": {"a": 16.294, "b": 3.229, "c": 7.347, "beta": 107.1}, "sites": [["Ti", "4i", 0.085, 0, 0.4485], ["Nb", "2a", 0, 0, 0], ["Nb", "4i", 0.1767, 0, 0.9045], ["Nb", "4i", 0.2659, 0, 0.3581], ["Mo", "4i", 0.3651, 0, 0.8182], ["Mo", "4i", 0.4525, 0, 0.2737]], "relaxed_in": "r²SCAN", "starting_structure": "a calculated one from the Alexandria database"}, "values": {"mean_charges_e": {"Ti": 1.09, "Nb": 0.25, "Mo": -0.85}, "charges_of_unlike_sites_e": {"Nb1": 0.52, "Nb2": 0.3, "Nb3": 0.05, "Mo1": -0.77, "Mo2": -0.93}, "mean_basin_volumes_Å3": {"Ti": 11.0, "Nb": 16.7, "Mo": 19.8}}, "ground_state": {"method": "r²SCAN", "program": "our DFT code", "energy_above_hull_meV_per_atom": 31, "magnetic_order": "none"}, "run_times": {"this_property": ["Our DFT code, r²SCAN single point with Bader charges (11 atoms, 525 k-points): 20 s on 16 vCPUs (AMD EPYC)."]}}